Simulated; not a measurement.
{"formula": "Ba2Au3Ga4Sb", "space_group": "P-4m2", "property": "plasma frequency and Fermi velocity", "method": {"name": "r²SCAN", "program": "The DFT code and BoltzTraP2 26.3.1", "known_error": "In our tests on 28 metals, its plasma frequencies missed the measured ones by 13% in the median and were mostly too high, most of all in the magnets Fe and FeSn, at 1.7 and 2.6 times the measured."}, "notes": ["BoltzTraP2 interpolated the bands from 594 irreducible k-points. The sums over the Fermi surface are at 300 K, without spin–orbit coupling. The plasma frequency is Drude's, unscreened. All electrons are taken to have one mean free path λ, which isn't calculated. Correlations that make electrons heavier are left out."], "values": {"plasma_frequency_eV": 3.4, "rms_fermi_velocity_1e5_m_per_s": 5.62, "resistivity_times_mean_free_path_1e-16_ohm_m2": 25.0, "lowest_plasma_frequency_eV": 1.72, "highest_plasma_frequency_eV": 3.99, "resistivity_times_mean_free_path_along_best_axis_1e-16_ohm_m2": 18.6, "resistivity_times_mean_free_path_along_worst_axis_1e-16_ohm_m2": 81.7}, "structure": {"cell": {"a": 4.661, "c": 10.899}, "sites": [["Ba", "2g", 0, 0.5, 0.2564], ["Au", "1a", 0, 0, 0], ["Au", "2g", 0, 0.5, 0.6172], ["Ga", "1c", 0.5, 0.5, 0.5], ["Ga", "1d", 0, 0, 0.5], ["Ga", "2g", 0, 0.5, 0.8566], ["Sb", "1b", 0.5, 0.5, 0]], "relaxed_in": "r²SCAN", "starting_structure": "a calculated one from the Alexandria database"}, "ground_state": {"method": "r²SCAN", "program": "dft", "energy_above_hull_meV_per_atom": 67, "magnetic_order": "none"}, "notes_on_the_results": {"notes": ["The plasma frequency is 3.99 eV in the ab plane and 1.72 along c, with a root mean square of 3.40. On their own k-mesh, these sums have 0.33 states per eV and atom at the Fermi level.", "The resistivity times λ is 18.6 × 10⁻¹⁶ Ω m² in the ab plane and 81.7 along c, with a harmonic mean of 25.0."]}, "run_times": {"this_property": ["r²SCAN single point with band energies (10 atoms, 196 k-points, bands at 40 k-points): 54 s on 4 vCPUs (Intel Xeon).", "r²SCAN single point with band energies, 6 runs (10 atoms, 196 k-points): from 24 s (bands at 98 k-points) to 61 s (bands at 320 k-points) on 16 vCPUs (Intel Xeon), summing to 4.4 min.", "BoltzTraP2, band interpolation and Boltzmann transport, 4 runs (10 atoms, 5 bands): from 2 s (40 irreducible k-points) to 4 s (594 irreducible k-points) on 4 vCPUs (AMD EPYC), summing to 11 s.", "Together these used 75 vCPU-minutes."]}}